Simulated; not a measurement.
{"material": "amorphous Ge₀.₇Al₀.₃O₁.₈₅ on GaN", "family": "amorphous insulators on GaN and silicon carbide", "design": {"channel": "GaN", "host": "Ge", "guest": "Al", "share": 0.3, "nitrogen": 0}, "what": "one periodic stack of amorphous Ge₀.₇Al₀.₃O₁.₈₅ and GaN(0001), with two interfaces", "formula": "Al12Ga120Ge28H18N120O83", "method": "Quenched from the melt with the learned potential PET-MAD, and partly relaxed in r²SCAN with the channel's inner planes held. The barriers use this stack's line-up, HSE06 edges for the channel, and dielectric-dependent PBE0 edges for the vibrating glass. The channel is two mirrored halves, whose backs are capped with hydrogen and face each other across a gap.", "check_against_measurements": {"summary": "Barriers for holes were compared with 18 photoemission values from three groups, mostly of simple oxides on GaN. A change of insulator within one group's values was 0.63 eV off, against 1.03 eV for predicting no change, but among the metal oxides alone it was hardly better than predicting no change. Barriers for electrons failed the same check (1.6 eV off, no better than no change), and oxynitrides, the interface's own dipole and the other properties are unchecked.", "properties": {"barrier for holes": {"bar": "missed, with an error in a change of 0.63 eV, where 0.5 was allowed and predicting no change gives 1.03", "least_change_taken_as_resolved": "0.65 eV"}}, "failed": {"barrier for electrons": "an error in a change of 1.63 eV, against a bar of 0.50 and 1.60 for predicting no change"}}, "known_limit": "Against 12 measured cases on GaN and SiC, ten of this method's conduction edges were within about 0.8 eV, as often high as low. MgO's was about 3 eV too low, and that of an oxide of Al and Ti 1.5 eV too high. So a change in the barrier for electrons between insulators was no better than predicting none.", "caveats": ["By our own rule, a cell is partly crystallised if its cations' strongest Bragg peak is over half a perfect crystal's. Glassy ones have 0.15 to 0.4 of it, and some lie between.", "The hybrid's gaps of these glasses can miss those of real films by about 2 eV either way. Silica's is 9.9 eV against a measured 8.9 (Afanas'ev and Stesmans, 2000), and MgO's barriers on GaN are 2.3 eV for holes and 0.1 for electrons, against a measured 1.2 and 2.8 (Supardan and colleagues, 2019)."], "quench_ps": 14.1, "partly_crystallised": false, "strongest_bragg_peak_of_the_cations": 0.234, "barriers_ev": {"electrons": 1.895, "holes": 1.709}, "r2scan_gap_at_one_k_point_ev": 2.326, "largest_force_left_ev_angstrom": 0.08, "structure_from_learned_potential": {"lattice_angstrom": [[9.567, 5.524, 0.0], [-9.567, 5.524, 0.0], [0.0, 0.0, 46.58]], "sites_fractional": [["Ga", 0.0052, 0.5019, 0.6028], ["Ga", 0.1669, 0.8465, 0.6042], ["Ga", 0.9949, 0.9973, 0.5993], ["Ga", 0.1603, 0.325, 0.6057], ["Ga", 0.3325, 0.6604, 0.6019], ["Ga", 0.3396, 0.1719, 0.6028], ["Ga", 0.5062, 0.4991, 0.6031], ["Ga", 0.6665, 0.8274, 0.6009], ["Ga", 0.4968, 0.9878, 0.6016], ["Ga", 0.6677, 0.3261, 0.6034], ["Ga", 0.837, 0.6678, 0.6013], ["Ga", 0.8321, 0.1669, 0.5985], ["N", 0.1711, 0.6756, 0.5904], ["N", 0.3367, 0.0028, 0.5894], ["N", 0.1678, 0.1645, 0.5892], ["N", 0.332, 0.4918, 0.5906], ["N", 0.4982, 0.8235, 0.5872], ["N", 0.5056, 0.3341, 0.5885], ["N", 0.6691, 0.6634, 0.5875], ["N", 0.827, 0.9973, 0.5864], ["N", 0.6604, 0.1593, 0.588], ["N", 0.8347, 0.4971, 0.5901], ["N", 0.0003, 0.8326, 0.5871], ["N", 0.0027, 0.3358, 0.5879], ["Ga", 0.1676, 0.6688, 0.5475], ["Ga", 0.3334, 0.0003, 0.5472], ["Ga", 0.1676, 0.1674, 0.5471], ["Ga", 0.333, 0.4981, 0.5476], ["Ga", 0.4999, 0.832, 0.546], ["Ga", 0.5009, 0.3335, 0.5469], ["Ga", 0.6667, 0.666, 0.5463], ["Ga", 0.832, 0.9991, 0.5454], ["Ga", 0.6651, 0.1658, 0.5463], ["Ga", 0.8333, 0.4992, 0.5473], ["Ga", 0.0004, 0.8329, 0.546], ["Ga", 0.0017, 0.3345, 0.5465], ["N", 0.0, 0.5, 0.5329], ["N", 0.1667, 0.8333, 0.5329], ["N", 0.0, 0.0, 0.5329], ["N", 0.1667, 0.3333, 0.5329], ["N", 0.3333, 0.6667, 0.5329], ["N", 0.3333, 0.1667, 0.5329], ["N", 0.5, 0.5, 0.5329], ["N", 0.6667, 0.8333, 0.5329], ["N", 0.5, 0.0, 0.5329], ["N", 0.6667, 0.3333, 0.5329], ["N", 0.8333, 0.6667, 0.5329], ["N", 0.8333, 0.1667, 0.5329], ["Ga", 0.0, 0.5, 0.4908], ["Ga", 0.1667, 0.8333, 0.4908], ["Ga", 0.0, 0.0, 0.4908], ["Ga", 0.1667, 0.3333, 0.4908], ["Ga", 0.3333, 0.6667, 0.4908], ["Ga", 0.3333, 0.1667, 0.4908], ["Ga", 0.5, 0.5, 0.4908], ["Ga", 0.6667, 0.8333, 0.4908], ["Ga", 0.5, 0.0, 0.4908], ["Ga", 0.6667, 0.3333, 0.4908], ["Ga", 0.8333, 0.6667, 0.4908], ["Ga", 0.8333, 0.1667, 0.4908], ["N", 0.1667, 0.6667, 0.4771], ["N", 0.3333, 1.0, 0.4771], ["N", 0.1667, 0.1667, 0.4771], ["N", 0.3333, 0.5, 0.4771], ["N", 0.5, 0.8333, 0.4771], ["N", 0.5, 0.3333, 0.4771], ["N", 0.6667, 0.6667, 0.4771], ["N", 0.8333, 1.0, 0.4771], ["N", 0.6667, 0.1667, 0.4771], ["N", 0.8333, 0.5, 0.4771], ["N", 0.0, 0.8333, 0.4771], ["N", 1.0, 0.3333, 0.4771], ["Ga", 0.1667, 0.6667, 0.4351], ["Ga", 0.3333, 1.0, 0.4351], ["Ga", 0.1667, 0.1667, 0.4351], ["Ga", 0.3333, 0.5, 0.4351], ["Ga", 0.5, 0.8333, 0.4351], ["Ga", 0.5, 0.3333, 0.4351], ["Ga", 0.6667, 0.6667, 0.4351], ["Ga", 0.8333, 1.0, 0.4351], ["Ga", 0.6667, 0.1667, 0.4351], ["Ga", 0.8333, 0.5, 0.4351], ["Ga", 0.0, 0.8333, 0.4351], ["Ga", 1.0, 0.3333, 0.4351], ["N", 0.0, 0.5, 0.4213], ["N", 0.1667, 0.8333, 0.4213], ["N", 0.0, 0.0, 0.4213], ["N", 0.1667, 0.3333, 0.4213], ["N", 0.3333, 0.6667, 0.4213], ["N", 0.3333, 0.1667, 0.4213], ["N", 0.5, 0.5, 0.4213], ["N", 0.6667, 0.8333, 0.4213], ["N", 0.5, 0.0, 0.4213], ["N", 0.6667, 0.3333, 0.4213], ["N", 0.8333, 0.6667, 0.4213], ["N", 0.8333, 0.1667, 0.4213], ["Ga", 0.0, 0.5, 0.3793], ["Ga", 0.1667, 0.8333, 0.3793], ["Ga", 0.0, 0.0, 0.3793], ["Ga", 0.1667, 0.3333, 0.3793], ["Ga", 0.3333, 0.6667, 0.3793], ["Ga", 0.3333, 0.1667, 0.3793], ["Ga", 0.5, 0.5, 0.3793], ["Ga", 0.6667, 0.8333, 0.3793], ["Ga", 0.5, 0.0, 0.3793], ["Ga", 0.6667, 0.3333, 0.3793], ["Ga", 0.8333, 0.6667, 0.3793], ["Ga", 0.8333, 0.1667, 0.3793], ["N", 0.1667, 0.6667, 0.3656], ["N", 0.3333, 1.0, 0.3656], ["N", 0.1667, 0.1667, 0.3656], ["N", 0.3333, 0.5, 0.3656], ["N", 0.5, 0.8333, 0.3656], ["N", 0.5, 0.3333, 0.3656], ["N", 0.6667, 0.6667, 0.3656], ["N", 0.8333, 1.0, 0.3656], ["N", 0.6667, 0.1667, 0.3656], ["N", 0.8333, 0.5, 0.3656], ["N", 0.0, 0.8333, 0.3656], ["N", 1.0, 0.3333, 0.3656], ["H", 0.3333, 1.0, 0.3437], ["H", 0.1667, 0.1667, 0.3437], ["H", 0.3333, 0.5, 0.3437], ["H", 0.5, 0.8333, 0.3437], ["H", 0.6667, 0.6667, 0.3437], ["H", 0.6667, 0.1667, 0.3437], ["H", 0.8333, 0.5, 0.3437], ["H", 0.0, 0.8333, 0.3437], ["H", 1.0, 0.3333, 0.3437], ["Ga", 0.0053, 0.5075, 0.0031], ["Ga", 0.1686, 0.8376, 0.0013], ["Ga", 0.999, 0.9996, 0.0008], ["Ga", 0.1649, 0.3342, 0.007], ["Ga", 0.3362, 0.6746, 0.001], ["Ga", 0.3363, 0.168, 0.9947], ["Ga", 0.5014, 0.5009, 0.9982], ["Ga", 0.6657, 0.8362, 0.9998], ["Ga", 0.4984, 0.0104, 0.0003], ["Ga", 0.6755, 0.3327, 0.9971], ["Ga", 0.8331, 0.6714, 0.9978], ["Ga", 0.8371, 0.1666, 0.0014], ["N", 0.1696, 0.6724, 0.0153], ["N", 0.3312, 0.0069, 0.0147], ["N", 0.1687, 0.1672, 0.013], ["N", 0.3343, 0.503, 0.0133], ["N", 0.5025, 0.8424, 0.0132], ["N", 0.5036, 0.3323, 0.0104], ["N", 0.6642, 0.6669, 0.013], ["N", 0.8344, 0.0001, 0.0146], ["N", 0.6722, 0.1693, 0.0142], ["N", 0.8353, 0.5065, 0.013], ["N", 0.9983, 0.8338, 0.014], ["N", 0.0016, 0.338, 0.0162], ["Ga", 0.1672, 0.6679, 0.0565], ["Ga", 0.3332, 0.0015, 0.0558], ["Ga", 0.1676, 0.1645, 0.0559], ["Ga", 0.3355, 0.502, 0.0562], ["Ga", 0.5013, 0.8357, 0.0555], ["Ga", 0.5003, 0.332, 0.0539], ["Ga", 0.6669, 0.6666, 0.055], ["Ga", 0.8333, 0.9998, 0.056], ["Ga", 0.6672, 0.1674, 0.0556], ["Ga", 0.8324, 0.5011, 0.0551], ["Ga", 0.9991, 0.8323, 0.0556], ["Ga", 0.9989, 0.3336, 0.0575], ["N", 0.0, 0.5, 0.0695], ["N", 0.1667, 0.8333, 0.0695], ["N", 0.0, 0.0, 0.0695], ["N", 0.1667, 0.3333, 0.0695], ["N", 0.3333, 0.6667, 0.0695], ["N", 0.3333, 0.1667, 0.0695], ["N", 0.5, 0.5, 0.0695], ["N", 0.6667, 0.8333, 0.0695], ["N", 0.5, 0.0, 0.0695], ["N", 0.6667, 0.3333, 0.0695], ["N", 0.8333, 0.6667, 0.0695], ["N", 0.8333, 0.1667, 0.0695], ["Ga", 0.0, 0.5, 0.1115], ["Ga", 0.1667, 0.8333, 0.1115], ["Ga", 0.0, 0.0, 0.1115], ["Ga", 0.1667, 0.3333, 0.1115], ["Ga", 0.3333, 0.6667, 0.1115], ["Ga", 0.3333, 0.1667, 0.1115], ["Ga", 0.5, 0.5, 0.1115], ["Ga", 0.6667, 0.8333, 0.1115], ["Ga", 0.5, 0.0, 0.1115], ["Ga", 0.6667, 0.3333, 0.1115], ["Ga", 0.8333, 0.6667, 0.1115], ["Ga", 0.8333, 0.1667, 0.1115], ["N", 0.1667, 0.6667, 0.1253], ["N", 0.3333, 1.0, 0.1253], ["N", 0.1667, 0.1667, 0.1253], ["N", 0.3333, 0.5, 0.1253], ["N", 0.5, 0.8333, 0.1253], ["N", 0.5, 0.3333, 0.1253], ["N", 0.6667, 0.6667, 0.1253], ["N", 0.8333, 1.0, 0.1253], ["N", 0.6667, 0.1667, 0.1253], ["N", 0.8333, 0.5, 0.1253], ["N", 0.0, 0.8333, 0.1253], ["N", 1.0, 0.3333, 0.1253], ["Ga", 0.1667, 0.6667, 0.1673], ["Ga", 0.3333, 1.0, 0.1673], ["Ga", 0.1667, 0.1667, 0.1673], ["Ga", 0.3333, 0.5, 0.1673], ["Ga", 0.5, 0.8333, 0.1673], ["Ga", 0.5, 0.3333, 0.1673], ["Ga", 0.6667, 0.6667, 0.1673], ["Ga", 0.8333, 1.0, 0.1673], ["Ga", 0.6667, 0.1667, 0.1673], ["Ga", 0.8333, 0.5, 0.1673], ["Ga", 0.0, 0.8333, 0.1673], ["Ga", 1.0, 0.3333, 0.1673], ["N", 0.0, 0.5, 0.181], ["N", 0.1667, 0.8333, 0.181], ["N", 0.0, 0.0, 0.181], ["N", 0.1667, 0.3333, 0.181], ["N", 0.3333, 0.6667, 0.181], ["N", 0.3333, 0.1667, 0.181], ["N", 0.5, 0.5, 0.181], ["N", 0.6667, 0.8333, 0.181], ["N", 0.5, 0.0, 0.181], ["N", 0.6667, 0.3333, 0.181], ["N", 0.8333, 0.6667, 0.181], ["N", 0.8333, 0.1667, 0.181], ["Ga", 0.0, 0.5, 0.223], ["Ga", 0.1667, 0.8333, 0.223], ["Ga", 0.0, 0.0, 0.223], ["Ga", 0.1667, 0.3333, 0.223], ["Ga", 0.3333, 0.6667, 0.223], ["Ga", 0.3333, 0.1667, 0.223], ["Ga", 0.5, 0.5, 0.223], ["Ga", 0.6667, 0.8333, 0.223], ["Ga", 0.5, 0.0, 0.223], ["Ga", 0.6667, 0.3333, 0.223], ["Ga", 0.8333, 0.6667, 0.223], ["Ga", 0.8333, 0.1667, 0.223], ["N", 0.1667, 0.6667, 0.2368], ["N", 0.3333, 1.0, 0.2368], ["N", 0.1667, 0.1667, 0.2368], ["N", 0.3333, 0.5, 0.2368], ["N", 0.5, 0.8333, 0.2368], ["N", 0.5, 0.3333, 0.2368], ["N", 0.6667, 0.6667, 0.2368], ["N", 0.8333, 1.0, 0.2368], ["N", 0.6667, 0.1667, 0.2368], ["N", 0.8333, 0.5, 0.2368], ["N", 0.0, 0.8333, 0.2368], ["N", 1.0, 0.3333, 0.2368], ["H", 0.3333, 1.0, 0.2587], ["H", 0.1667, 0.1667, 0.2587], ["H", 0.3333, 0.5, 0.2587], ["H", 0.5, 0.8333, 0.2587], ["H", 0.6667, 0.6667, 0.2587], ["H", 0.6667, 0.1667, 0.2587], ["H", 0.8333, 0.5, 0.2587], ["H", 0.0, 0.8333, 0.2587], ["H", 1.0, 0.3333, 0.2587], ["O", 0.8347, 0.1754, 0.6377], ["O", 0.0079, 0.6696, 0.7893], ["O", 0.4648, 0.9229, 0.639], ["Ge", 0.1669, 0.5696, 0.6647], ["O", 0.6294, 0.4613, 0.8763], ["O", 0.2633, 0.9369, 0.7749], ["Ge", 0.1732, 0.813, 0.6991], ["Ge", 0.8828, 0.3356, 0.9482], ["O", 0.5888, 0.4424, 0.7408], ["Ge", 0.7436, 0.196, 0.6662], ["Ge", 0.9424, 0.415, 0.7135], ["O", 0.1183, 0.9452, 0.9145], ["Al", 0.4266, 0.0807, 0.8365], ["Al", 0.6828, 0.9502, 0.7682], ["O", 0.2267, 0.4489, 0.934], ["O", 0.8469, 0.7098, 0.6401], ["O", 0.8209, 0.8972, 0.9086], ["Ge", 0.8233, 0.8423, 0.9462], ["Ge", 0.7443, 0.5529, 0.7228], ["Ge", 0.4791, 0.1172, 0.7039], ["O", 0.817, 0.3443, 0.6869], ["O", 0.3701, 0.1577, 0.8671], ["O", 0.5057, 0.1042, 0.8003], ["Al", 0.2242, 0.1524, 0.8493], ["O", 0.5671, 0.8596, 0.8856], ["Ge", 0.4697, 0.3664, 0.7681], ["O", 0.1338, 0.1955, 0.7916], ["O", 0.7863, 0.1095, 0.7838], ["O", 0.658, 0.2949, 0.6433], ["O", 0.3817, 0.9167, 0.8493], ["O", 0.3716, 0.2078, 0.6423], ["Ge", 0.6486, 0.3074, 0.8112], ["O", 0.1818, 0.8752, 0.9637], ["Al", 0.9828, 0.1388, 0.6588], ["O", 0.7722, 0.9339, 0.7371], ["O", 0.8017, 0.8235, 0.6817], ["O", 0.734, 0.3318, 0.7778], ["O", 0.6809, 0.5361, 0.6868], ["O", 0.0361, 0.496, 0.9635], ["O", 0.33, 0.6455, 0.8689], ["O", 0.9374, 0.305, 0.7406], ["O", 0.5058, 0.8867, 0.7662], ["O", 0.5614, 0.2406, 0.9136], ["O", 0.0125, 0.7799, 0.6872], ["O", 0.8348, 0.6998, 0.9581], ["Ge", 0.2579, 0.3678, 0.8052], ["Ge", 0.5183, 0.0855, 0.9306], ["Al", 0.8575, 0.8587, 0.7579], ["O", 0.2545, 0.7443, 0.6779], ["O", 0.6696, 0.6308, 0.8271], ["O", 0.0766, 0.5942, 0.8438], ["Ge", 0.9716, 0.539, 0.8133], ["O", 0.8952, 0.2004, 0.9642], ["Al", 0.5518, 0.3563, 0.6614], ["O", 0.9778, 0.3925, 0.8003], ["O", 0.6832, 0.8491, 0.9606], ["O", 0.8009, 0.4785, 0.828], ["O", 0.4782, 0.2643, 0.6931], ["O", 0.3325, 0.704, 0.9628], ["O", 0.1198, 0.2935, 0.6438], ["O", 0.0868, 0.0617, 0.6772], ["Ge", 0.2047, 0.0825, 0.7838], ["Ge", 0.4964, 0.3044, 0.887], ["O", 0.0651, 0.0428, 0.8649], ["O", 0.5352, 0.8047, 0.8248], ["Ge", 0.9681, 0.8732, 0.6616], ["O", 0.9314, 0.9833, 0.6365], ["O", 0.2684, 0.21, 0.9562], ["O", 0.1576, 0.7585, 0.7334], ["O", 0.6671, 0.0648, 0.9281], ["Al", 0.0974, 0.7963, 0.7645], ["O", 0.0408, 0.9306, 0.7677], ["Ge", 0.1965, 0.5877, 0.9415], ["O", 0.4853, 0.0986, 0.9671], ["Ge", 0.4432, 0.0007, 0.7699], ["O", 0.6135, 0.7658, 0.6394], ["O", 0.7459, 0.354, 0.9603], ["O", 0.5584, 0.5001, 0.6416], ["Ge", 0.4866, 0.7992, 0.6578], ["O", 0.8248, 0.7116, 0.7403], ["O", 0.1075, 0.4745, 0.6969], ["Al", 0.1192, 0.0822, 0.9341], ["O", 0.4849, 0.4952, 0.9592], ["O", 0.8873, 0.7231, 0.8692], ["O", 0.588, 0.0783, 0.6836], ["O", 0.5159, 0.1033, 0.7388], ["O", 0.8419, 0.0981, 0.6847], ["Ge", 0.7166, 0.9908, 0.9002], ["O", 0.102, 0.3643, 0.8674], ["Ge", 0.451, 0.813, 0.8564], ["Ge", 0.9997, 0.2623, 0.8951], ["O", 0.7972, 0.9082, 0.8486], ["O", 0.3745, 0.9418, 0.9156], ["O", 0.744, 0.8465, 0.7872], ["O", 0.9827, 0.9903, 0.9603], ["O", 0.1482, 0.6799, 0.918], ["O", 0.375, 0.4497, 0.7763], ["O", 0.3333, 0.6272, 0.6447], ["Ge", 0.3468, 0.3854, 0.9377], ["O", 0.6022, 0.2234, 0.8443], ["O", 0.5329, 0.3657, 0.8023], ["O", 0.2933, 0.3238, 0.8386], ["O", 0.0306, 0.5259, 0.6417], ["O", 0.2352, 0.5082, 0.8146], ["O", 0.8861, 0.5234, 0.7279], ["Ge", 0.6838, 0.7888, 0.8231], ["O", 0.0735, 0.1869, 0.9155], ["O", 0.5574, 0.821, 0.6916], ["O", 0.9441, 0.3672, 0.9133], ["O", 0.2564, 0.0671, 0.8198], ["O", 0.341, 0.1908, 0.7594], ["O", 0.298, 0.9982, 0.6926], ["Al", 0.7409, 0.9261, 0.6994], ["Ge", 0.186, 0.5237, 0.8495], ["Ge", 0.8602, 0.2807, 0.7746], ["O", 0.3759, 0.3466, 0.9037], ["Al", 0.2436, 0.0756, 0.6637], ["O", 0.1465, 0.924, 0.6399], ["Ge", 0.2005, 0.8557, 0.9274], ["Al", 0.7475, 0.5744, 0.852], ["O", 0.8422, 0.1282, 0.8804], ["Ge", 0.9149, 0.8897, 0.8709], ["Al", 0.6895, 0.6636, 0.6603]]}, "structure_after_r2scan": {"lattice_angstrom": [[9.567, 5.524, 0.0], [-9.567, 5.524, 0.0], [0.0, 0.0, 46.58]], "sites_fractional": [["Ga", 0.0037, 0.5017, 0.6028], ["Ga", 0.165, 0.8464, 0.6045], ["Ga", 0.9931, 0.9969, 0.5995], ["Ga", 0.158, 0.324, 0.6057], ["Ga", 0.3307, 0.6598, 0.6019], ["Ga", 0.337, 0.1708, 0.6027], ["Ga", 0.505, 0.4987, 0.6031], ["Ga", 0.6652, 0.827, 0.6011], ["Ga", 0.497, 0.9886, 0.6017], ["Ga", 0.6657, 0.3253, 0.6036], ["Ga", 0.8354, 0.6672, 0.6015], ["Ga", 0.8305, 0.1668, 0.5987], ["N", 0.17, 0.6756, 0.5903], ["N", 0.3357, 0.0021, 0.5896], ["N", 0.1659, 0.1638, 0.589], ["N", 0.3306, 0.4915, 0.5907], ["N", 0.4967, 0.823, 0.5874], ["N", 0.5039, 0.3333, 0.5885], ["N", 0.6679, 0.6633, 0.5875], ["N", 0.8256, 0.9973, 0.5865], ["N", 0.6597, 0.1598, 0.5879], ["N", 0.8329, 0.4964, 0.5902], ["N", 0.9988, 0.8325, 0.5873], ["N", 0.0011, 0.3356, 0.588], ["Ga", 0.1674, 0.6689, 0.5475], ["Ga", 0.3333, 0.0002, 0.5473], ["Ga", 0.1672, 0.1673, 0.5471], ["Ga", 0.3328, 0.498, 0.5477], ["Ga", 0.4998, 0.832, 0.5461], ["Ga", 0.5009, 0.3335, 0.5469], ["Ga", 0.6667, 0.6661, 0.5463], ["Ga", 0.8318, 0.9992, 0.5455], ["Ga", 0.6651, 0.1659, 0.5463], ["Ga", 0.8331, 0.4992, 0.5474], ["Ga", 0.0002, 0.8329, 0.5461], ["Ga", 0.0014, 0.3345, 0.5466], ["N", 0.0, 0.5, 0.5329], ["N", 0.1667, 0.8333, 0.5329], ["N", 0.0, 0.0, 0.5329], ["N", 0.1667, 0.3333, 0.5329], ["N", 0.3333, 0.6667, 0.5329], ["N", 0.3333, 0.1667, 0.5329], ["N", 0.5, 0.5, 0.5329], ["N", 0.6667, 0.8333, 0.5329], ["N", 0.5, 0.0, 0.5329], ["N", 0.6667, 0.3333, 0.5329], ["N", 0.8333, 0.6667, 0.5329], ["N", 0.8333, 0.1667, 0.5329], ["Ga", 0.0, 0.5, 0.4908], ["Ga", 0.1667, 0.8333, 0.4908], ["Ga", 0.0, 0.0, 0.4908], ["Ga", 0.1667, 0.3333, 0.4908], ["Ga", 0.3333, 0.6667, 0.4908], ["Ga", 0.3333, 0.1667, 0.4908], ["Ga", 0.5, 0.5, 0.4908], ["Ga", 0.6667, 0.8333, 0.4908], ["Ga", 0.5, 0.0, 0.4908], ["Ga", 0.6667, 0.3333, 0.4908], ["Ga", 0.8333, 0.6667, 0.4908], ["Ga", 0.8333, 0.1667, 0.4908], ["N", 0.1667, 0.6667, 0.4771], ["N", 0.3333, 1.0, 0.4771], ["N", 0.1667, 0.1667, 0.4771], ["N", 0.3333, 0.5, 0.4771], ["N", 0.5, 0.8333, 0.4771], ["N", 0.5, 0.3333, 0.4771], ["N", 0.6667, 0.6667, 0.4771], ["N", 0.8333, 1.0, 0.4771], ["N", 0.6667, 0.1667, 0.4771], ["N", 0.8333, 0.5, 0.4771], ["N", 0.0, 0.8333, 0.4771], ["N", 1.0, 0.3333, 0.4771], ["Ga", 0.1667, 0.6667, 0.4351], ["Ga", 0.3333, 1.0, 0.4351], ["Ga", 0.1667, 0.1667, 0.4351], ["Ga", 0.3333, 0.5, 0.4351], ["Ga", 0.5, 0.8333, 0.4351], ["Ga", 0.5, 0.3333, 0.4351], ["Ga", 0.6667, 0.6667, 0.4351], ["Ga", 0.8333, 1.0, 0.4351], ["Ga", 0.6667, 0.1667, 0.4351], ["Ga", 0.8333, 0.5, 0.4351], ["Ga", 0.0, 0.8333, 0.4351], ["Ga", 1.0, 0.3333, 0.4351], ["N", 0.0, 0.5, 0.4213], ["N", 0.1667, 0.8333, 0.4213], ["N", 0.0, 0.0, 0.4213], ["N", 0.1667, 0.3333, 0.4213], ["N", 0.3333, 0.6667, 0.4213], ["N", 0.3333, 0.1667, 0.4213], ["N", 0.5, 0.5, 0.4213], ["N", 0.6667, 0.8333, 0.4213], ["N", 0.5, 0.0, 0.4213], ["N", 0.6667, 0.3333, 0.4213], ["N", 0.8333, 0.6667, 0.4213], ["N", 0.8333, 0.1667, 0.4213], ["Ga", 0.0, 0.5, 0.3793], ["Ga", 0.1667, 0.8333, 0.3793], ["Ga", 0.0, 0.0, 0.3793], ["Ga", 0.1667, 0.3333, 0.3793], ["Ga", 0.3333, 0.6667, 0.3793], ["Ga", 0.3333, 0.1667, 0.3793], ["Ga", 0.5, 0.5, 0.3793], ["Ga", 0.6667, 0.8333, 0.3793], ["Ga", 0.5, 0.0, 0.3793], ["Ga", 0.6667, 0.3333, 0.3793], ["Ga", 0.8333, 0.6667, 0.3793], ["Ga", 0.8333, 0.1667, 0.3793], ["N", 0.1667, 0.6667, 0.3656], ["N", 0.3333, 1.0, 0.3656], ["N", 0.1667, 0.1667, 0.3656], ["N", 0.3333, 0.5, 0.3656], ["N", 0.5, 0.8333, 0.3656], ["N", 0.5, 0.3333, 0.3656], ["N", 0.6667, 0.6667, 0.3656], ["N", 0.8333, 1.0, 0.3656], ["N", 0.6667, 0.1667, 0.3656], ["N", 0.8333, 0.5, 0.3656], ["N", 0.0, 0.8333, 0.3656], ["N", 1.0, 0.3333, 0.3656], ["H", 0.3333, 1.0, 0.3437], ["H", 0.1667, 0.1667, 0.3437], ["H", 0.3333, 0.5, 0.3437], ["H", 0.5, 0.8333, 0.3437], ["H", 0.6667, 0.6667, 0.3437], ["H", 0.6667, 0.1667, 0.3437], ["H", 0.8333, 0.5, 0.3437], ["H", 0.0, 0.8333, 0.3437], ["H", 1.0, 0.3333, 0.3437], ["Ga", 0.0058, 0.5069, 0.0029], ["Ga", 0.1686, 0.8368, 0.0013], ["Ga", 0.9985, 0.9987, 0.0007], ["Ga", 0.1647, 0.3343, 0.0064], ["Ga", 0.3365, 0.6741, 0.0008], ["Ga", 0.3343, 0.1688, 0.9955], ["Ga", 0.5016, 0.5004, 0.9981], ["Ga", 0.666, 0.8352, 0.9997], ["Ga", 0.4987, 0.0099, 0.0002], ["Ga", 0.6756, 0.332, 0.997], ["Ga", 0.8335, 0.6699, 0.9979], ["Ga", 0.8367, 0.166, 0.0016], ["N", 0.1702, 0.6718, 0.0152], ["N", 0.3313, 0.0069, 0.0145], ["N", 0.1673, 0.1669, 0.0132], ["N", 0.3348, 0.5025, 0.0133], ["N", 0.5029, 0.8419, 0.0131], ["N", 0.5039, 0.332, 0.0106], ["N", 0.6645, 0.666, 0.0131], ["N", 0.8344, 0.9993, 0.0145], ["N", 0.6719, 0.1689, 0.0144], ["N", 0.836, 0.5056, 0.013], ["N", 0.9987, 0.8335, 0.014], ["N", 0.0015, 0.3377, 0.0162], ["Ga", 0.1672, 0.6679, 0.0564], ["Ga", 0.3331, 0.0015, 0.0556], ["Ga", 0.1672, 0.1647, 0.0559], ["Ga", 0.3353, 0.5018, 0.056], ["Ga", 0.5013, 0.8357, 0.0553], ["Ga", 0.5005, 0.3321, 0.0539], ["Ga", 0.6669, 0.6665, 0.055], ["Ga", 0.8332, 0.9996, 0.0559], ["Ga", 0.6671, 0.1674, 0.0556], ["Ga", 0.8326, 0.5011, 0.0551], ["Ga", 0.9991, 0.8324, 0.0555], ["Ga", 0.9989, 0.3336, 0.0574], ["N", 0.0, 0.5, 0.0695], ["N", 0.1667, 0.8333, 0.0695], ["N", 0.0, 0.0, 0.0695], ["N", 0.1667, 0.3333, 0.0695], ["N", 0.3333, 0.6667, 0.0695], ["N", 0.3333, 0.1667, 0.0695], ["N", 0.5, 0.5, 0.0695], ["N", 0.6667, 0.8333, 0.0695], ["N", 0.5, 0.0, 0.0695], ["N", 0.6667, 0.3333, 0.0695], ["N", 0.8333, 0.6667, 0.0695], ["N", 0.8333, 0.1667, 0.0695], ["Ga", 0.0, 0.5, 0.1115], ["Ga", 0.1667, 0.8333, 0.1115], ["Ga", 0.0, 0.0, 0.1115], ["Ga", 0.1667, 0.3333, 0.1115], ["Ga", 0.3333, 0.6667, 0.1115], ["Ga", 0.3333, 0.1667, 0.1115], ["Ga", 0.5, 0.5, 0.1115], ["Ga", 0.6667, 0.8333, 0.1115], ["Ga", 0.5, 0.0, 0.1115], ["Ga", 0.6667, 0.3333, 0.1115], ["Ga", 0.8333, 0.6667, 0.1115], ["Ga", 0.8333, 0.1667, 0.1115], ["N", 0.1667, 0.6667, 0.1253], ["N", 0.3333, 1.0, 0.1253], ["N", 0.1667, 0.1667, 0.1253], ["N", 0.3333, 0.5, 0.1253], ["N", 0.5, 0.8333, 0.1253], ["N", 0.5, 0.3333, 0.1253], ["N", 0.6667, 0.6667, 0.1253], ["N", 0.8333, 1.0, 0.1253], ["N", 0.6667, 0.1667, 0.1253], ["N", 0.8333, 0.5, 0.1253], ["N", 0.0, 0.8333, 0.1253], ["N", 1.0, 0.3333, 0.1253], ["Ga", 0.1667, 0.6667, 0.1673], ["Ga", 0.3333, 1.0, 0.1673], ["Ga", 0.1667, 0.1667, 0.1673], ["Ga", 0.3333, 0.5, 0.1673], ["Ga", 0.5, 0.8333, 0.1673], ["Ga", 0.5, 0.3333, 0.1673], ["Ga", 0.6667, 0.6667, 0.1673], ["Ga", 0.8333, 1.0, 0.1673], ["Ga", 0.6667, 0.1667, 0.1673], ["Ga", 0.8333, 0.5, 0.1673], ["Ga", 0.0, 0.8333, 0.1673], ["Ga", 1.0, 0.3333, 0.1673], ["N", 0.0, 0.5, 0.181], ["N", 0.1667, 0.8333, 0.181], ["N", 0.0, 0.0, 0.181], ["N", 0.1667, 0.3333, 0.181], ["N", 0.3333, 0.6667, 0.181], ["N", 0.3333, 0.1667, 0.181], ["N", 0.5, 0.5, 0.181], ["N", 0.6667, 0.8333, 0.181], ["N", 0.5, 0.0, 0.181], ["N", 0.6667, 0.3333, 0.181], ["N", 0.8333, 0.6667, 0.181], ["N", 0.8333, 0.1667, 0.181], ["Ga", 0.0, 0.5, 0.223], ["Ga", 0.1667, 0.8333, 0.223], ["Ga", 0.0, 0.0, 0.223], ["Ga", 0.1667, 0.3333, 0.223], ["Ga", 0.3333, 0.6667, 0.223], ["Ga", 0.3333, 0.1667, 0.223], ["Ga", 0.5, 0.5, 0.223], ["Ga", 0.6667, 0.8333, 0.223], ["Ga", 0.5, 0.0, 0.223], ["Ga", 0.6667, 0.3333, 0.223], ["Ga", 0.8333, 0.6667, 0.223], ["Ga", 0.8333, 0.1667, 0.223], ["N", 0.1667, 0.6667, 0.2368], ["N", 0.3333, 1.0, 0.2368], ["N", 0.1667, 0.1667, 0.2368], ["N", 0.3333, 0.5, 0.2368], ["N", 0.5, 0.8333, 0.2368], ["N", 0.5, 0.3333, 0.2368], ["N", 0.6667, 0.6667, 0.2368], ["N", 0.8333, 1.0, 0.2368], ["N", 0.6667, 0.1667, 0.2368], ["N", 0.8333, 0.5, 0.2368], ["N", 0.0, 0.8333, 0.2368], ["N", 1.0, 0.3333, 0.2368], ["H", 0.3333, 1.0, 0.2587], ["H", 0.1667, 0.1667, 0.2587], ["H", 0.3333, 0.5, 0.2587], ["H", 0.5, 0.8333, 0.2587], ["H", 0.6667, 0.6667, 0.2587], ["H", 0.6667, 0.1667, 0.2587], ["H", 0.8333, 0.5, 0.2587], ["H", 0.0, 0.8333, 0.2587], ["H", 1.0, 0.3333, 0.2587], ["O", 0.8305, 0.1733, 0.6379], ["O", 0.0063, 0.6632, 0.7901], ["O", 0.4794, 0.9328, 0.6396], ["Ge", 0.165, 0.5743, 0.6649], ["O", 0.6272, 0.4557, 0.8769], ["O", 0.2599, 0.9307, 0.7757], ["Ge", 0.168, 0.8131, 0.6998], ["Ge", 0.8828, 0.3336, 0.9482], ["O", 0.5827, 0.4323, 0.7409], ["Ge", 0.7381, 0.1922, 0.6666], ["Ge", 0.941, 0.4134, 0.7135], ["O", 0.1197, 0.9393, 0.9148], ["Al", 0.4222, 0.0717, 0.8371], ["Al", 0.6785, 0.9436, 0.7681], ["O", 0.2261, 0.4419, 0.9342], ["O", 0.8448, 0.708, 0.6403], ["O", 0.8193, 0.8873, 0.9086], ["Ge", 0.8237, 0.8357, 0.946], ["Ge", 0.7388, 0.5469, 0.7232], ["Ge", 0.4732, 0.119, 0.705], ["O", 0.8208, 0.345, 0.6859], ["O", 0.366, 0.1466, 0.8681], ["O", 0.5038, 0.0957, 0.8011], ["Al", 0.2223, 0.1451, 0.8502], ["O", 0.5673, 0.8467, 0.8853], ["Ge", 0.4654, 0.359, 0.7686], ["O", 0.1309, 0.1892, 0.7932], ["O", 0.7852, 0.1035, 0.7831], ["O", 0.6505, 0.289, 0.6434], ["O", 0.3797, 0.9083, 0.8501], ["O", 0.3663, 0.2066, 0.6423], ["Ge", 0.6448, 0.2981, 0.8116], ["O", 0.1804, 0.8632, 0.9636], ["Al", 0.9773, 0.1365, 0.6589], ["O", 0.7696, 0.9276, 0.7373], ["O", 0.7982, 0.8211, 0.6818], ["O", 0.7303, 0.3234, 0.7782], ["O", 0.6761, 0.5337, 0.6875], ["O", 0.0377, 0.4929, 0.9634], ["O", 0.3249, 0.6364, 0.87], ["O", 0.9379, 0.304, 0.7406], ["O", 0.5021, 0.8826, 0.7655], ["O", 0.5653, 0.2326, 0.9129], ["O", 0.0074, 0.7794, 0.6878], ["O", 0.8341, 0.6931, 0.9582], ["Ge", 0.2566, 0.3611, 0.8065], ["Ge", 0.52, 0.0778, 0.9303], ["Al", 0.8531, 0.852, 0.7586], ["O", 0.2494, 0.7488, 0.6774], ["O", 0.6654, 0.6223, 0.8274], ["O", 0.0719, 0.5858, 0.8446], ["Ge", 0.9682, 0.5312, 0.8138], ["O", 0.8928, 0.1974, 0.9644], ["Al", 0.5416, 0.3491, 0.6607], ["O", 0.9745, 0.3851, 0.8007], ["O", 0.6838, 0.8428, 0.9606], ["O", 0.7969, 0.47, 0.8282], ["O", 0.4674, 0.2618, 0.6928], ["O", 0.3349, 0.6982, 0.9625], ["O", 0.1149, 0.2894, 0.6434], ["O", 0.0813, 0.0606, 0.6774], ["Ge", 0.2002, 0.0758, 0.7847], ["Ge", 0.4971, 0.2952, 0.8867], ["O", 0.0625, 0.0358, 0.8657], ["O", 0.5289, 0.7931, 0.8252], ["Ge", 0.9644, 0.8719, 0.6618], ["O", 0.9272, 0.9811, 0.6365], ["O", 0.2677, 0.204, 0.9566], ["O", 0.1524, 0.7549, 0.7338], ["O", 0.6663, 0.0536, 0.9281], ["Al", 0.0941, 0.7907, 0.7654], ["O", 0.036, 0.9236, 0.7687], ["Ge", 0.1981, 0.5823, 0.9413], ["O", 0.4893, 0.0932, 0.9665], ["Ge", 0.4394, 0.9959, 0.7702], ["O", 0.6113, 0.7621, 0.6394], ["O", 0.747, 0.3538, 0.9603], ["O", 0.5569, 0.4975, 0.6415], ["Ge", 0.4886, 0.8006, 0.6577], ["O", 0.8185, 0.7034, 0.7415], ["O", 0.1079, 0.4792, 0.697], ["Al", 0.1197, 0.0761, 0.9341], ["O", 0.4847, 0.4895, 0.9592], ["O", 0.8854, 0.7157, 0.8689], ["O", 0.5854, 0.0814, 0.6857], ["O", 0.5105, 0.1047, 0.7399], ["O", 0.8356, 0.0939, 0.6848], ["Ge", 0.7144, 0.9797, 0.9002], ["O", 0.0955, 0.3538, 0.8673], ["Ge", 0.4467, 0.8026, 0.8569], ["Ge", 0.996, 0.2526, 0.8954], ["O", 0.7973, 0.9018, 0.8477], ["O", 0.3755, 0.9341, 0.9154], ["O", 0.7374, 0.8388, 0.7873], ["O", 0.9828, 0.9842, 0.9602], ["O", 0.1494, 0.6732, 0.9175], ["O", 0.373, 0.4439, 0.7776], ["O", 0.3318, 0.6321, 0.6449], ["Ge", 0.3467, 0.3788, 0.9377], ["O", 0.5965, 0.2173, 0.8451], ["O", 0.5299, 0.357, 0.8026], ["O", 0.2937, 0.3173, 0.8398], ["O", 0.03, 0.528, 0.6415], ["O", 0.2325, 0.5009, 0.8157], ["O", 0.8805, 0.5175, 0.7283], ["Ge", 0.6787, 0.7798, 0.8232], ["O", 0.0729, 0.1812, 0.9161], ["O", 0.5544, 0.8198, 0.6919], ["O", 0.9419, 0.3596, 0.9133], ["O", 0.2528, 0.059, 0.8206], ["O", 0.3341, 0.1844, 0.76], ["O", 0.2923, 0.9987, 0.6936], ["Al", 0.7379, 0.9226, 0.6998], ["Ge", 0.1811, 0.5153, 0.8503], ["Ge", 0.8586, 0.2754, 0.7745], ["O", 0.3751, 0.3345, 0.9042], ["Al", 0.2393, 0.0764, 0.6644], ["O", 0.1439, 0.9243, 0.6403], ["Ge", 0.2017, 0.8491, 0.9272], ["Al", 0.7443, 0.5661, 0.8521], ["O", 0.8405, 0.1175, 0.8805], ["Ge", 0.9123, 0.8817, 0.8703], ["Al", 0.6878, 0.6594, 0.6608]]}, "definitions": "The barrier for holes is the channel's valence edge less the insulator's, and that for electrons is the insulator's conduction edge less the channel's. By our own rule, the glass's valence edge passes over one filled level for every 20 anions, which in oxides usually puts it 0.2 to 0.7 eV under the highest, and with nitrogen can put it further. Its conduction edge passes over up to as many empty levels that are spread over fewer than ten atoms.", "run_times": ["r²SCAN and HSE06 on the channel's crystal (4 atoms): 11 s on 16 vCPUs (Intel Xeon).", "melt, quench and vibrations of the glass with PET-MAD, 6 runs (114 atoms): 1,152 to 2,386 s each on 4 vCPUs (AMD EPYC, Intel Xeon).", "r²SCAN relaxation of the glass in the DFT code, 6 runs (114 atoms): 178 to 1,010 s each on 16 vCPUs (Intel Xeon).", "levels of the glass in the DFT code, once with HSE06 and twice with dielectric-dependent PBE0, 6 runs (114 atoms): 486 to 1,150 s each on 16 vCPUs (AMD EPYC, Intel Xeon).", "melt and quench of the insulator on the channel with PET-MAD, 10 runs (291 atoms): 1,001 to 6,511 s each on 16 vCPUs (AMD EPYC, Intel Xeon).", "r²SCAN relaxation of the stack in the DFT code, 10 runs (381 atoms): 354 to 952 s each on 16 vCPUs (AMD EPYC, Intel Xeon)."]}